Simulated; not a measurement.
{"material": "amorphous C₉₃H₇ at 2.375 g/cm³", "family": "covalent amorphous films", "design": {"base": "C", "second": "H", "second_percent": 7, "third": null, "third_percent": 0, "fourth": null, "fourth_percent": 0, "packing": 71}, "nominal_atomic_percent": {"C": 93.0, "H": 7.0}, "method": "Learned potentials (NEPs) cooled 6 melts of about 105 atoms (starting temperature 4000 K) at 140 to 560 K/ps, at the design's density. Of several coolings of each, the amorphous one of lowest energy was annealed by the learned potential PET-MAD. The amorphous ones were 3 from NEP89. r²SCAN+rVV10 then relaxed each glass's atoms at 0 K. Springs hindered gas molecules from forming while it was hot, and where there is Si they also hinder any O from bonding to C or H. The density is an input. So fast a quench leaves far more dangling bonds than a real film has, and the composition may really crystallise or unmix. VASP then calculated the cells in r²SCAN+rVV10 at one k-point, without spin. A cell counts as relaxed if no force is over 0.15 eV/Å. A learned potential proposes how the ions follow a strain or a field, and directions in which it slides are pinned. That can leave one cell's modulus a fifth too high. The moduli are Voigt's averages, an upper bound. Neighbours are counted within 0.4 Å of the sum of their covalent radii but not across four-membered rings, and their means are over the atoms other than hydrogen. The mean bond length averages each kind of bond's median, and leaves out bonds to hydrogen. The formation energy is from the elements' crystals and molecules, whose runs had their own cutoff and k-meshes, with no correction. The electrons' responses are plain r²SCAN's. The spectrum is of independent electrons on a finer mesh, with the empty bands raised by HSE06's shift. The index is at 633 nm, from ε∞ in a finite field, with that spectrum's dispersion. A defect's absorption can pull a cell's index below √ε∞.", "check_against_measurements": {"summary": "Against measurements on deposited films, at their measured densities, this method's mean error, and its root-mean-square error in a change, were: Young's modulus 15% high and 31% (9 cases, and 4 with no value); index 31% high and 76% (10 cases, and 7 with no value); dielectric constant κ 4% low and 23% (13 cases, and 1 with no value). Over amorphous materials of all sorts, they were 1% high and 2% for 50 bond lengths, and 1% high and 13% for 53 coordination numbers. The index did no better than predicting no change. No formation energy or thermal conductivity was compared.", "properties": {"Young's modulus": {"bar": "missed, with an error in a change of 31%, against a bar of 22% and 143% for predicting no change", "least_change_taken_as_resolved": "37%"}, "dielectric constant κ": {"bar": "missed, with an error in a change of 23%, against a bar of 15% and 40% for predicting no change", "least_change_taken_as_resolved": "27%"}, "mean bond length": {"bar": "missed, with an error in a change of 2.7% among films, against a bar of 2% and 22% for predicting no change", "least_change_taken_as_resolved": "4%"}, "mean coordination number": {"bar": "missed, with an error in a change of 13% (15% among films), against a bar of 10% and 69% for predicting no change", "least_change_taken_as_resolved": "17%"}}, "failed": {"refractive index": "an error in a change of 76%, against a bar of 3.5% and 18% for predicting no change"}}, "density_g_per_cm3": {"mean": 2.375, "standard_error": 0.0, "cells": 3}, "youngs_modulus_gpa": {"mean": 313.551, "standard_error": 15.275, "cells": 3}, "mean_coordination": {"mean": 3.215, "standard_error": 0.051, "cells": 3}, "mean_bond_length_angstrom": {"mean": 1.454, "standard_error": 0.018, "cells": 3}, "formation_energy_ev_per_atom": {"mean": 0.532, "standard_error": 0.012, "cells": 3}, "pressure_gpa": {"mean": 2.309, "standard_error": 3.545, "cells": 3}, "reuss_lower_bound_on_youngs_modulus_gpa": 272.345, "neighbours": {"C": {"C": {"number": 3.14, "median_distance_angstrom": 1.454}, "H": {"number": 0.075, "median_distance_angstrom": 1.088}}, "H": {"C": {"number": 1.0, "median_distance_angstrom": 1.088}}}, "notes_on_the_results": {"remarks": ["3 of the 6 melts ended with crystallites or stacked layers, and are left out.", "Cell 1 gave no response to a field. Its gap in r²SCAN is under 0.25 eV, which is too narrow for a finite field.", "Cell 2 gave no response to a field. Its gap in r²SCAN is under 0.25 eV, which is too narrow for a finite field.", "Cell 3 gave no response to a field. The electrons didn't reach self-consistency.", "HSE06's highest filled and lowest empty levels at Γ, which may be a defect's, lie 0.23, 0.43, 1.08 eV apart in the cells. It puts the six levels on each side of the gap 0.55 eV further apart, on average, than r²SCAN does."]}, "run_times": ["melt and quenches on learned NEPs in LAMMPS, and an anneal on PET-MAD-S 1.6, 6 runs (102 to 108 atoms): 3,176 to 4,739 s each on 4 vCPUs (AMD EPYC, Intel Xeon).", "r²SCAN+rVV10 relaxation in VASP, 3 runs (102 to 107 atoms): 244 to 1,289 s each on 16 vCPUs (AMD EPYC, Intel Xeon).", "a step, with no result, 3 runs: 25 to 1,725 s each on 16 vCPUs (AMD EPYC, Intel Xeon).", "r²SCAN+rVV10 elastic constants in VASP, 3 runs (102 to 107 atoms): 353 to 582 s each on 16 vCPUs (AMD EPYC, Intel Xeon).", "HSE06 levels in VASP, 3 runs (102 to 107 atoms): 62 to 289 s each on 16 vCPUs (Intel Xeon).", "r²SCAN optical spectrum in VASP, 3 runs (102 to 107 atoms): 175 to 228 s each on 16 vCPUs (Intel Xeon)."]}